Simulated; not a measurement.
{"material": "amorphous Si₁O₁.₂₂N₀.₅₂ on monolayer WS₂", "family": "amorphous insulators on monolayer channels", "design": {"channel": "WS2", "host": "Si", "guest": null, "share": 0.2, "nitrogen": 0.3}, "what": "one periodic stack of amorphous Si₁O₁.₂₂N₀.₅₂ and monolayer WS₂, with two interfaces", "formula": "W12H8N26O61S24Si48", "method": "A stack is periodic, with one perfect trigonal prismatic sheet of 12 formula units between the two faces of a film of the insulator. The film was melted and quenched alone by the learned potential PET-MAD, with every mass set to 25 u, and four hydrogens on each face, which extra anions balance (two H₂O in an oxide). Restraints kept it within 21 Å, the anions apart, and each hydrogen on an anion near its face. That potential, with D3's dispersion, laid the sheet on the film and set the stack's height. Then r²SCAN+rVV10 relaxed its atoms for up to about eight steps at Γ, and r²SCAN at one other k-point lined up the sheet and the film's middle by the potentials at their atoms. The insulator's edges are medians over 6 cells of the glass alone, which PET-MAD quenched and r²SCAN relaxed. They are from PBE0 with 1/ε∞ of exact exchange, in one snapshot of PET-MAD's zero-point and 300 K vibrations. The sheet is cut from the 2H crystal, as r²SCAN+rVV10 relaxes that. Its edges are the free sheet's in HSE06, each moved as spin–orbit coupling moves r²SCAN's. The code is our DFT code, but for the crystal, the spin–orbit shifts and the glass's ε∞, which are VASP's.", "check_against_measurements": {"summary": "This method failed its check, against 20 barriers for holes by photoemission on MoS₂ and WS₂ of one or more layers. A change of insulator was 1.31 eV off (root mean square), where 0.5 was allowed and predicting no change gives 1.28. The values were 1.0 eV off, and the worst, one each of TiO₂ and ZnO, 2.5 eV. Three changes of channel on silica were 0.95 eV off, against 0.57. Six conduction edges by internal photoemission were from 0.4 eV too low to 1.4 eV too high. These figures are from before hydrogen was tethered to the anions in the melt. The channel's gap, which the barrier for electrons subtracts, is unchecked, as are the density, the permittivity and the bonds.", "properties": {}}, "caveats": ["The barriers rest on the dipoles of the film's faces, which the potential and the assumed amount of hydrogen set, and the standard errors leave that out. The potential feels no long-range field, and nothing keeps a film unpolarised. So a stack's barriers are for the film's middle, between faces whose own can differ by 2 eV. An insulator that is grown on a sheet may meet it quite differently, and its screening of the sheet's gap isn't included.", "A stack has a gap if r²SCAN gives it over 0.3 eV at its one k-point. The others are averaged in, and the mean is unsound if they are the majority.", "By our own rule, a cell is partly crystallised if its cations' strongest Bragg peak is over half a perfect crystal's. Glassy ones have 0.15 to 0.4 of it, and some lie between.", "The hybrid's gaps of these glasses can miss those of real films by about 2 eV either way. Silica's is 9.9 eV against a measured 8.9 (Afanas'ev and Stesmans, 2000).", "The quick quench leaves defects in some films, such as molecules of water, or silicon with under four anions."], "against_photoemission": "This very pair wasn't compared. In the check's SiO₂ on monolayer WS₂, the barrier for holes is 0.97 eV above one group's measured value. In the check's SiO₂ on multilayer WS₂, the insulator's conduction edge over the channel's valence edge is 0.59 eV above one group's measured value, and the barrier for holes is 0.85 eV above one group's measured value. Nitrogen moves the valence edge, and this design may miss by another amount.", "this_stack": {"electron_barrier_ev": 1.792, "hole_barrier_ev": 2.694, "r2scan_gap_at_one_k_point_ev": 1.821}, "mean_of_all_stacks": {"electron_barrier_ev": 2.387, "hole_barrier_ev": 2.098, "percent_with_a_gap": 56.25}, "partly_crystallised": false, "strongest_bragg_peak_of_the_cations": 0.209, "closest_pair_across_without_hydrogen": {"atoms": "S–O", "angstrom": 2.9}, "hydrogens_on_no_anion": 0, "oxygens_with_two_or_more_hydrogens": 0, "silicons_with_under_four_anions": 4, "quench_ps": 14.1, "structure_from_learned_potential": {"lattice_angstrom": [[10.97, 0.0, 0.0], [-5.485, 9.5, 0.0], [0.0, 0.0, 27.171]], "sites_fractional": [["W", 0.151, 0.6538, 0.0507], ["S", 0.8179, 0.3197, 0.9932], ["S", 0.8177, 0.3208, 0.1083], ["W", 0.3175, 0.9867, 0.0506], ["S", 0.9844, 0.6533, 0.9929], ["S", 0.9839, 0.6534, 0.108], ["W", 0.1504, 0.1531, 0.0512], ["S", 0.8178, 0.8206, 0.9938], ["S", 0.8177, 0.8195, 0.1086], ["W", 0.317, 0.4872, 0.0509], ["S", 0.9823, 0.1519, 0.9943], ["S", 0.9838, 0.1543, 0.1083], ["W", 0.4839, 0.82, 0.051], ["S", 0.1507, 0.4869, 0.9935], ["S", 0.1508, 0.4872, 0.1084], ["W", 0.4844, 0.3201, 0.0506], ["S", 0.1508, 0.9876, 0.9932], ["S", 0.1508, 0.9867, 0.108], ["W", 0.6507, 0.6534, 0.0509], ["S", 0.3163, 0.3198, 0.9939], ["S", 0.3185, 0.3213, 0.1079], ["W", 0.8164, 0.9857, 0.0516], ["S", 0.4832, 0.6528, 0.9935], ["S", 0.4839, 0.6533, 0.1084], ["W", 0.6504, 0.1537, 0.0511], ["S", 0.3179, 0.8199, 0.9931], ["S", 0.3172, 0.8206, 0.1084], ["W", 0.8173, 0.4866, 0.0505], ["S", 0.4843, 0.1537, 0.9933], ["S", 0.4833, 0.1539, 0.1083], ["W", 0.9843, 0.8199, 0.0507], ["S", 0.6504, 0.4869, 0.9931], ["S", 0.6507, 0.4867, 0.1081], ["W", 0.9841, 0.3208, 0.0508], ["S", 0.6511, 0.9875, 0.9941], ["S", 0.6499, 0.987, 0.1088], ["Si", 0.6059, 0.3229, 0.6574], ["N", 0.1342, 0.878, 0.3455], ["O", 0.5715, 0.4721, 0.5551], ["O", 0.3728, 0.0529, 0.7265], ["O", 0.1842, 0.6349, 0.4325], ["O", 0.3486, 0.2949, 0.8806], ["Si", 0.2673, 0.8697, 0.3248], ["Si", 0.486, 0.7862, 0.3794], ["O", 0.6138, 0.3358, 0.2519], ["N", 0.2734, 0.9187, 0.4593], ["N", 0.5927, 0.5758, 0.8449], ["O", 0.2153, 0.8045, 0.6886], ["O", 0.6953, 0.8499, 0.2623], ["O", 0.5054, 0.0886, 0.5189], ["O", 0.312, 0.0202, 0.6294], ["Si", 0.0672, 0.0549, 0.7359], ["Si", 0.0252, 0.9075, 0.84], ["O", 0.3847, 0.447, 0.7123], ["Si", 0.8416, 0.9125, 0.6665], ["N", 0.6264, 0.271, 0.7165], ["Si", 0.924, 0.4038, 0.5532], ["Si", 0.345, 0.3907, 0.6562], ["O", 0.1657, 0.2196, 0.7494], ["O", 0.0611, 0.0167, 0.28], ["O", 0.0208, 0.9274, 0.4358], ["O", 0.8552, 0.7848, 0.8355], ["Si", 0.4907, 0.2812, 0.2943], ["N", 0.0798, 0.9299, 0.5327], ["N", 0.3763, 0.5141, 0.61], ["Si", 0.6104, 0.1948, 0.3762], ["N", 0.8039, 0.718, 0.5314], ["O", 0.0347, 0.4956, 0.5111], ["O", 0.6539, 0.6495, 0.6222], ["O", 0.2743, 0.3981, 0.3801], ["O", 0.8643, 0.13, 0.6211], ["O", 0.778, 0.9548, 0.5293], ["O", 0.1196, 0.1238, 0.37], ["Si", 0.0438, 0.9576, 0.3362], ["O", 0.5146, 0.1634, 0.3276], ["Si", 0.9052, 0.2545, 0.3973], ["N", 0.0338, 0.6914, 0.7879], ["O", 0.1449, 0.5884, 0.8578], ["Si", 0.4324, 0.082, 0.4654], ["N", 0.6402, 0.8226, 0.8932], ["O", 0.1728, 0.5454, 0.7654], ["Si", 0.9412, 0.8251, 0.5713], ["O", 0.1842, 0.285, 0.2883], ["Si", 0.2029, 0.4809, 0.6235], ["Si", 0.6272, 0.1472, 0.5605], ["O", 0.452, 0.7934, 0.4388], ["Si", 0.2553, 0.9675, 0.6851], ["Si", 0.0311, 0.5515, 0.4566], ["N", 0.4849, 0.4065, 0.3244], ["O", 0.8309, 0.7698, 0.6907], ["O", 0.0828, 0.0572, 0.8723], ["Si", 0.3105, 0.3591, 0.7627], ["N", 0.1787, 0.1841, 0.4739], ["O", 0.5553, 0.0095, 0.7746], ["Si", 0.5813, 0.7328, 0.8405], ["Si", 0.0449, 0.6623, 0.8484], ["Si", 0.0316, 0.2432, 0.6121], ["O", 0.9113, 0.9218, 0.6115], ["Si", 0.7318, 0.5353, 0.5314], ["Si", 0.1768, 0.221, 0.8869], ["N", 0.0345, 0.1659, 0.5584], ["O", 0.7042, 0.4699, 0.4774], ["O", 0.7365, 0.5292, 0.7749], ["N", 0.571, 0.2292, 0.6028], ["O", 0.8226, 0.4746, 0.5602], ["Si", 0.5105, 0.8411, 0.7766], ["O", 0.9088, 0.4512, 0.7303], ["Si", 0.5746, 0.3863, 0.4392], ["O", 0.94, 0.4002, 0.4272], ["O", 0.2961, 0.1901, 0.5634], ["N", 0.9068, 0.1046, 0.4241], ["Si", 0.7909, 0.9326, 0.4042], ["O", 0.1323, 0.0014, 0.693], ["Si", 0.065, 0.0971, 0.4323], ["Si", 0.3064, 0.7982, 0.427], ["O", 0.6132, 0.0054, 0.5855], ["O", 0.5266, 0.0783, 0.4198], ["O", 0.9276, 0.7056, 0.6121], ["Si", 0.3199, 0.7413, 0.6803], ["N", 0.3504, 0.82, 0.3643], ["Si", 0.7537, 0.4425, 0.7304], ["O", 0.2098, 0.5806, 0.668], ["N", 0.7301, 0.4897, 0.6714], ["N", 0.8017, 0.2261, 0.5423], ["O", 0.7228, 0.8173, 0.4493], ["Si", 0.5349, 0.588, 0.5791], ["Si", 0.7893, 0.6522, 0.6482], ["O", 0.4492, 0.2374, 0.4617], ["Si", 0.5368, 0.0941, 0.7285], ["O", 0.4302, 0.2987, 0.6484], ["Si", 0.4448, 0.4815, 0.3677], ["N", 0.8646, 0.5544, 0.8635], ["O", 0.018, 0.2994, 0.353], ["N", 0.1695, 0.3148, 0.6502], ["O", 0.429, 0.3304, 0.7892], ["N", 0.1092, 0.8317, 0.8696], ["N", 0.4199, 0.728, 0.825], ["Si", 0.4337, 0.4202, 0.8388], ["Si", 0.0933, 0.8625, 0.4736], ["O", 0.6508, 0.3484, 0.3962], ["N", 0.3149, 0.8726, 0.2662], ["O", 0.4208, 0.8025, 0.6329], ["N", 0.8691, 0.8931, 0.353], ["Si", 0.7336, 0.8741, 0.3164], ["O", 0.3408, 0.1703, 0.2653], ["O", 0.5721, 0.0373, 0.6791], ["O", 0.1105, 0.3054, 0.9054], ["Si", 0.5795, 0.9344, 0.6392], ["Si", 0.1468, 0.121, 0.5297], ["Si", 0.0432, 0.5718, 0.7583], ["O", 0.166, 0.1704, 0.1996], ["Si", 0.7672, 0.6101, 0.8293], ["N", 0.3001, 0.4467, 0.8148], ["Si", 0.1915, 0.1611, 0.2575], ["Si", 0.3914, 0.1709, 0.6024], ["O", 0.5183, 0.4888, 0.4219], ["O", 0.7573, 0.1975, 0.3695], ["O", 0.9266, 0.0331, 0.7081], ["O", 0.5565, 0.7016, 0.5361], ["Si", 0.2581, 0.5787, 0.8198], ["N", 0.6549, 0.9076, 0.3654], ["O", 0.0574, 0.9693, 0.7846], ["O", 0.4719, 0.642, 0.3588], ["N", 0.0405, 0.4056, 0.5975], ["Si", 0.7109, 0.7955, 0.5084], ["O", 0.6839, 0.8851, 0.6597], ["Si", 0.854, 0.1009, 0.558], ["O", 0.4207, 0.7702, 0.7269], ["O", 0.0042, 0.6882, 0.4663], ["O", 0.6494, 0.8266, 0.7883], ["Si", 0.155, 0.2854, 0.3458], ["H", 0.662, 0.4366, 0.2494], ["H", 0.0733, 0.1483, 0.1891], ["H", 0.2966, 0.931, 0.2417], ["H", 0.4062, 0.8745, 0.2587], ["H", 0.8354, 0.5218, 0.8987], ["H", 0.7186, 0.8248, 0.9132], ["H", 0.6165, 0.8959, 0.9042], ["H", 0.1454, 0.866, 0.9041]]}, "structure_after_r2scan": {"lattice_angstrom": [[10.97, 0.0, 0.0], [-5.485, 9.5, 0.0], [0.0, 0.0, 27.171]], "sites_fractional": [["W", 0.1353, 0.6402, 0.0528], ["S", 0.802, 0.3071, 0.9948], ["S", 0.802, 0.3078, 0.1105], ["W", 0.3023, 0.9741, 0.0527], ["S", 0.9693, 0.6407, 0.9949], ["S", 0.9684, 0.6402, 0.1105], ["W", 0.1348, 0.1402, 0.053], ["S", 0.8028, 0.8074, 0.9953], ["S", 0.8014, 0.806, 0.1105], ["W", 0.3014, 0.474, 0.0522], ["S", 0.967, 0.1393, 0.9955], ["S", 0.9678, 0.1405, 0.1104], ["W", 0.4684, 0.8068, 0.0526], ["S", 0.1344, 0.4743, 0.9947], ["S", 0.1356, 0.4737, 0.1105], ["W", 0.4689, 0.3071, 0.0523], ["S", 0.1356, 0.9741, 0.9951], ["S", 0.1354, 0.9734, 0.1105], ["W", 0.6347, 0.64, 0.0524], ["S", 0.3008, 0.3057, 0.9951], ["S", 0.3034, 0.3087, 0.1096], ["W", 0.8012, 0.9732, 0.0532], ["S", 0.468, 0.6402, 0.9946], ["S", 0.4682, 0.6399, 0.1102], ["W", 0.6352, 0.1409, 0.0529], ["S", 0.3017, 0.807, 0.9949], ["S", 0.3022, 0.8073, 0.1105], ["W", 0.8019, 0.4739, 0.0525], ["S", 0.4688, 0.1401, 0.9947], ["S", 0.4685, 0.1411, 0.1106], ["W", 0.9689, 0.807, 0.0528], ["S", 0.6354, 0.4739, 0.9944], ["S", 0.635, 0.4737, 0.1102], ["W", 0.9686, 0.3076, 0.0526], ["S", 0.6353, 0.9747, 0.9955], ["S", 0.6344, 0.9735, 0.1107], ["Si", 0.6105, 0.3262, 0.6571], ["N", 0.1411, 0.8853, 0.3476], ["O", 0.5755, 0.4746, 0.5554], ["O", 0.3768, 0.0578, 0.7263], ["O", 0.1861, 0.6392, 0.4318], ["O", 0.3547, 0.3007, 0.8811], ["Si", 0.2671, 0.8693, 0.3243], ["Si", 0.4894, 0.7894, 0.3788], ["O", 0.6166, 0.3366, 0.2517], ["N", 0.2775, 0.9227, 0.4586], ["N", 0.5978, 0.5796, 0.8442], ["O", 0.2213, 0.8089, 0.6879], ["O", 0.7038, 0.8566, 0.2619], ["O", 0.5081, 0.0943, 0.5183], ["O", 0.3164, 0.0237, 0.6289], ["Si", 0.0713, 0.0582, 0.7354], ["Si", 0.0305, 0.9121, 0.8398], ["O", 0.389, 0.4506, 0.712], ["Si", 0.845, 0.9161, 0.6663], ["N", 0.6311, 0.2745, 0.7163], ["Si", 0.9282, 0.4082, 0.5527], ["Si", 0.3485, 0.3935, 0.6561], ["O", 0.1711, 0.2234, 0.748], ["O", 0.0659, 0.0198, 0.2809], ["O", 0.0236, 0.9315, 0.4362], ["O", 0.8609, 0.7883, 0.8349], ["Si", 0.4941, 0.2841, 0.2941], ["N", 0.083, 0.9331, 0.5324], ["N", 0.3802, 0.5162, 0.6098], ["Si", 0.6158, 0.1988, 0.3756], ["N", 0.8069, 0.7209, 0.5313], ["O", 0.0385, 0.5023, 0.5109], ["O", 0.6567, 0.6532, 0.622], ["O", 0.2811, 0.4028, 0.381], ["O", 0.868, 0.1344, 0.6204], ["O", 0.7791, 0.9564, 0.5296], ["O", 0.1249, 0.129, 0.3708], ["Si", 0.0493, 0.9629, 0.3371], ["O", 0.5186, 0.1669, 0.3275], ["Si", 0.9094, 0.2585, 0.3976], ["N", 0.0396, 0.6933, 0.7867], ["O", 0.1505, 0.5923, 0.8569], ["Si", 0.4361, 0.0864, 0.4641], ["N", 0.645, 0.8264, 0.8923], ["O", 0.1776, 0.5473, 0.7646], ["Si", 0.9445, 0.8287, 0.571], ["O", 0.1879, 0.2888, 0.2889], ["Si", 0.2067, 0.484, 0.6229], ["Si", 0.6313, 0.152, 0.5594], ["O", 0.4548, 0.7968, 0.4382], ["Si", 0.2602, 0.9714, 0.6847], ["Si", 0.0335, 0.5561, 0.4562], ["N", 0.4889, 0.4094, 0.3243], ["O", 0.8331, 0.7731, 0.6905], ["O", 0.0909, 0.0614, 0.8721], ["Si", 0.3155, 0.3623, 0.7624], ["N", 0.1853, 0.1877, 0.4738], ["O", 0.5592, 0.0119, 0.7739], ["Si", 0.5875, 0.7369, 0.8395], ["Si", 0.0496, 0.6645, 0.8472], ["Si", 0.0353, 0.246, 0.6115], ["O", 0.9151, 0.9257, 0.6114], ["Si", 0.7352, 0.5383, 0.5314], ["Si", 0.1824, 0.2251, 0.8874], ["N", 0.0371, 0.1677, 0.5578], ["O", 0.7072, 0.4706, 0.4777], ["O", 0.742, 0.533, 0.7743], ["N", 0.575, 0.2333, 0.6023], ["O", 0.8257, 0.4777, 0.5606], ["Si", 0.515, 0.8438, 0.7757], ["O", 0.9136, 0.4539, 0.7288], ["Si", 0.5799, 0.3906, 0.4382], ["O", 0.9418, 0.4039, 0.4274], ["O", 0.2985, 0.1934, 0.5639], ["N", 0.9104, 0.1086, 0.4247], ["Si", 0.7939, 0.937, 0.4041], ["O", 0.1358, 0.0036, 0.6927], ["Si", 0.0683, 0.1007, 0.4327], ["Si", 0.3096, 0.8018, 0.4261], ["O", 0.6168, 0.0101, 0.5847], ["O", 0.5329, 0.0828, 0.4195], ["O", 0.9309, 0.7094, 0.6118], ["Si", 0.325, 0.7449, 0.6794], ["N", 0.3536, 0.8221, 0.3634], ["Si", 0.7584, 0.4459, 0.7299], ["O", 0.2136, 0.5844, 0.6671], ["N", 0.7338, 0.4934, 0.671], ["N", 0.8059, 0.2303, 0.5416], ["O", 0.7261, 0.8211, 0.4489], ["Si", 0.5379, 0.5906, 0.5787], ["Si", 0.7921, 0.656, 0.6478], ["O", 0.4524, 0.2414, 0.4598], ["Si", 0.5407, 0.0976, 0.7282], ["O", 0.4335, 0.3008, 0.6485], ["Si", 0.4507, 0.4862, 0.3674], ["N", 0.8691, 0.5567, 0.8625], ["O", 0.0254, 0.3058, 0.3544], ["N", 0.1729, 0.318, 0.6495], ["O", 0.4332, 0.3327, 0.7891], ["N", 0.1127, 0.8339, 0.8684], ["N", 0.4251, 0.7306, 0.8238], ["Si", 0.4383, 0.4234, 0.8386], ["Si", 0.0973, 0.8668, 0.4732], ["O", 0.6577, 0.3528, 0.3958], ["N", 0.3071, 0.8667, 0.2654], ["O", 0.4254, 0.8052, 0.6318], ["N", 0.8748, 0.8998, 0.3533], ["Si", 0.7399, 0.8802, 0.3162], ["O", 0.3439, 0.1742, 0.2653], ["O", 0.573, 0.0409, 0.678], ["O", 0.1136, 0.3078, 0.9052], ["Si", 0.5832, 0.9387, 0.6383], ["Si", 0.1501, 0.1236, 0.5295], ["Si", 0.0481, 0.5734, 0.757], ["O", 0.1621, 0.1715, 0.2006], ["Si", 0.7723, 0.6137, 0.8289], ["N", 0.3054, 0.4501, 0.8142], ["Si", 0.1945, 0.1647, 0.2579], ["Si", 0.3957, 0.1741, 0.6018], ["O", 0.5266, 0.4956, 0.4213], ["O", 0.7628, 0.2013, 0.3687], ["O", 0.9307, 0.037, 0.7077], ["O", 0.559, 0.7027, 0.5352], ["Si", 0.2629, 0.5818, 0.8192], ["N", 0.6585, 0.9115, 0.3649], ["O", 0.0603, 0.9733, 0.7843], ["O", 0.4772, 0.6463, 0.358], ["N", 0.045, 0.4088, 0.5965], ["Si", 0.7136, 0.7979, 0.508], ["O", 0.688, 0.8906, 0.6594], ["Si", 0.8569, 0.104, 0.5573], ["O", 0.4262, 0.7732, 0.7259], ["O", 0.0071, 0.6928, 0.4659], ["O", 0.6547, 0.8301, 0.7871], ["Si", 0.1618, 0.291, 0.3465], ["H", 0.6629, 0.4365, 0.2466], ["H", 0.0659, 0.1422, 0.1924], ["H", 0.2812, 0.9158, 0.2395], ["H", 0.3921, 0.8592, 0.2557], ["H", 0.841, 0.5242, 0.8977], ["H", 0.7253, 0.831, 0.9117], ["H", 0.6272, 0.9055, 0.9009], ["H", 0.1666, 0.8766, 0.8998]]}, "definitions": "The barrier for holes is the channel's valence edge less the insulator's, and that for electrons is the insulator's conduction edge less the channel's. By our own rule, the glass's valence edge passes over one filled level for every 20 anions, which in oxides usually puts it 0.2 to 0.7 eV under the highest, and with nitrogen can put it further. Its conduction edge passes over up to as many empty levels that are spread over fewer than ten atoms.", "run_times": ["r²SCAN and HSE06 on the channel in our DFT code, 2 runs (3 to 12 atoms): 22 to 28 s each on 16 vCPUs (AMD EPYC, Intel Xeon).", "melt, quench and vibrations of the glass with PET-MAD, 6 runs (118 atoms): 2,823 to 2,901 s each on 4 vCPUs (AMD EPYC).", "r²SCAN relaxation of the glass in our DFT code, 6 runs (118 atoms): 81 to 374 s each on 16 vCPUs (AMD EPYC, Intel Xeon).", "levels of the glass in our DFT code, once with HSE06 and twice with dielectric-dependent PBE0, 6 runs (118 atoms): 159 to 203 s each on 16 vCPUs (AMD EPYC).", "melt and quench of the film with PET-MAD, 16 runs (143 atoms): 2,606 to 3,207 s each on 4 vCPUs (AMD EPYC).", "relaxation of the sheet on the film with PET-MAD and D3, 16 runs (179 atoms): 209 to 434 s each on 4 vCPUs (Intel Xeon).", "r²SCAN+rVV10 relaxation of the stack in our DFT code, 16 runs (179 atoms): 82 to 171 s each on 16 vCPUs (AMD EPYC)."]}